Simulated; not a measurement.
{"formula": "C15H10Cl2O", "space_group": "P-1", "property": "point defect", "of": {"defect": "Cl vacancy", "site": ["Cl", "2i", 0.0729, 0.9393, 0.1074]}, "method": {"name": "r²SCAN+rVV10 supercell at one k-point, searched from several starting structures in PBEsol, corrected for its size, and set against HSE06's band edges", "program": "VASP 6.6.1, with our DFT code for the band edges and the permittivity, our DFT code for the search for higher spins, and pydefect 0.10.1 for the correction", "known_error": "Seven anion vacancies' levels were 0.6 eV from measured ones on average; formation energies were 0.5 eV off for Schottky and Frenkel pairs, nearly all in halides, and a like calculation of neutral oxygen vacancies was 0.8 eV off."}, "notes": ["The remaining notes are on the crystal's structure and ground state.", "In a crystal of molecules, the gap in r²SCAN+rVV10 was typically 35 to 45% narrower than by G₀W₀ in our tests."], "caution": "Some of these results are doubtful; see the notes after them.", "structure": {"cell": {"a": 5.83, "b": 7.149, "c": 14.552, "alpha": 102, "beta": 95.1, "gamma": 93.11}, "sites": [["C", "2i", -0.0008, 0.206, 0.4623], ["C", "2i", 0.0163, 0.0714, 0.2918], ["C", "2i", 0.0684, 0.6373, 0.3773], ["C", "2i", 0.0838, 0.0309, 0.7951], ["C", "2i", 0.1025, 0.519, 0.2084], ["C", "2i", 0.114, 0.903, 0.6309], ["C", "2i", 0.152, 0.7069, 0.4679], ["C", "2i", 0.1977, 0.5436, 0.3025], ["C", "2i", 0.2217, 0.4368, 0.1338], ["C", "2i", 0.3099, 0.1116, 0.8071], ["C", "2i", 0.3416, 0.9827, 0.642], ["C", "2i", 0.4161, 0.477, 0.3202], ["C", "2i", 0.4365, 0.0878, 0.7297], ["C", "2i", 0.4381, 0.3744, 0.1539], ["C", "2i", 0.465, 0.6089, 0.7535], ["H", "2i", 0.0666, 0.4318, 0.8063], ["H", "2i", 0.1118, 0.3432, 0.6426], ["H", "2i", 0.1476, 0.4189, 0.0614], ["H", "2i", 0.1921, 0.134, 0.3009], ["H", "2i", 0.3332, 0.7016, 0.491], ["H", "2i", 0.2988, 0.664, 0.7401], ["H", "2i", 0.3849, 0.1904, 0.8759], ["H", "2i", 0.3884, 0.8485, 0.2614], ["H", "2i", 0.445, 0.9654, 0.583], ["H", "2i", 0.4928, 0.4909, 0.3922], ["O", "2i", 0.2112, 0.222, 0.4779], ["Cl", "2i", 0.0729, 0.9393, 0.1074], ["Cl", "2i", 0.4094, 0.7295, 0.9381]], "relaxed_in": "r²SCAN+rVV10", "starting_structure": "a measured one from the Crystallography Open Database"}, "values": {"host_band_gap_eV": 2.96, "stable_charges": [0], "further_charges_may_be_stable": true, "transition_levels": [], "formation_energy_with_fermi_level_at_valence_band_top_eV": {"+1": 2.31, "0": 2.12}, "formation_energy_with_fermi_level_in_mid_gap_eV": 2.12, "growth_for_these_energies": {"chemical_potentials_from_elements_at_0_K_eV": {"Cl": -0.94}, "in_equilibrium_with": ["the phases into which the crystal would decompose, in its place", "elemental C", "solid CH₄ from the Materials Project", "solid HCl from the Materials Project"]}, "unpaired_electrons": {"0": 1}}, "ground_state": {"method": "r²SCAN+rVV10", "program": "our DFT code", "energy_above_hull_meV_per_atom": 218, "magnetic_order": "none"}, "notes_on_the_results": {"notes": ["Charges from +3 to −1 were calculated, in a supercell of 112 atoms whose images lie 9.0 Å apart. There, at one mean-value k-point, away from Γ, VASP relaxed nine defect structures with PBEsol, and then, with r²SCAN+rVV10, the best at each charge that the defect held. A relaxation stops, often at its first step in the second functional, once it is predicted to gain under 4 meV more in the first or 8 meV in the second, and that gain is counted. One that runs out of steps may have up to 50 meV left. The size correction (after Kumagai and Oba) uses a static permittivity of 2.7 to 5.0 by axis. Of two sites it is on the one that is lowest at a charge of +1, by 0.38 eV in PBEsol. Its other charges were started only there, and on another site its levels may differ.", "Aligned by the mean electrostatic potential, HSE06's valence-band top lies 0.33 eV below r²SCAN+rVV10's, and its conduction-band bottom 0.37 eV above r²SCAN+rVV10's, whose gap is 2.26 eV with the supercell's settings. Unless it is said below, a deep level stays put while those edges move, so its depth changes by that edge's shift.", "The defect seems to be neutral at every Fermi level, with no level in the gap. No positive state was found to be stable in the gap (though the crossing (+1/0) lies only 0.20 eV inside the valence band). It isn't known whether the defect can turn negative.", "At a charge of 0, with one unpaired electron and 71% of the atoms' spin on one C, its nearest C (at first 1.74 Å away) moves about 0.05 Å inwards.", "At a charge of −1 it or the atoms near it can rearrange, but the best such structure that was found seems to miss being stable by 0.40 eV (which isn't settled) where it comes nearest: its nearest C (at first 1.74 Å away) moves about 0.15 Å inwards.", "By these energies the crystal can't form from Cl₂, H₂ and O₂ at 1000 K and 1 bar (−1.20 eV for Cl, −0.71 eV for H and −1.10 eV for O), so, of the growths that its competing phases allow, the one that needs the least of those gases is taken, whether or not it is the best. These energies put the crystal 218 meV per atom above its competing phases of other formulas, so it is taken as level with them, which narrows the chemical potentials' range or fixes them.", "Where a closed shell's last filled and first empty orbitals lay close in energy and were at least partly localised, our DFT code relaxed it in r²SCAN+rVV10 both without spin and as a triplet. For the charge of +1, where they lay 0.48 eV apart, the triplet puts a hole into the valence band, and so isn't counted as a state of the defect; its total energy is 0.05 eV lower than the closed shell's. With the true, wider gap the defect might hold such a triplet, so the spin at +1 is unsure in r²SCAN+rVV10. For the charge of −1, where they lay 0.16 eV apart, the triplet puts an electron into the conduction band, and so isn't counted as a state of the defect; its total energy is 0.27 eV lower than the closed shell's. With the true, wider gap the defect might hold such a triplet, so the spin at −1 is unsure in r²SCAN+rVV10. No state with opposed spins and no net moment was sought.", "For the charge of −1 the higher spin is passed over only for how its spread carriers are counted. With the true, wider gap the defect might hold them otherwise than in r²SCAN+rVV10, and that spin might then be the lower. So the energy at a charge of −1 turns on that, and isn't settled.", "These numbers aren't settled, and are only for information. With the Fermi level at the valence-band top, the formation energy came out at 5.48 eV at a charge of −1.", "No growth is in equilibrium with so unstable a crystal. Its own atoms' chemical potentials are on average 0.22 eV higher than those that are used, and one element's may be many times that, which would shift the formation energies, but not the levels.", "In our runs such a defect very seldom keeps an odd electron at every Fermi level, so another stable charge and its level may well have been missed. HSE06 often makes so wide a gap too narrow, by a few tenths of an eV or, in the widest, by over 2 eV, so levels may lie further from one edge or both than is given, and one just inside the true gap may be missed. The edges' error also passes into the formation energies of charged states, and of those with a shallow or localised carrier."]}, "run_times": {"this_property": ["Our DFT code, r²SCAN single point, 2 runs (56 atoms): 6 s (24 k-points) and 15 s (72 k-points) on 16 vCPUs (AMD EPYC).", "Our DFT code, r²SCAN single point with band energies, 3 runs (56 atoms): from 8 s (24 k-points, bands at 22 k-points) to 24 s (24 k-points, bands at 54 k-points) on 16 vCPUs, summing to 49 s.", "Our DFT code, HSE06 single point with band energies (56 atoms, 24 k-points, bands at 2 k-points): 7.2 min on 32 vCPUs (Intel Xeon).", "Our DFT code, r²SCAN DFPT Γ-point phonons, permittivity and Born charges with their ground state (56 atoms, 32 k-points, further k-points of its own for the field's response): 6.3 min on 16 vCPUs (Intel Xeon).", "pydefect, finite-size charge corrections, 10 runs: 3 to 5 s each on 4 vCPUs, summing to 38 s.", "Our DFT code, r²SCAN+rVV10 relaxation of a supercell's atoms, to compare its spins, 4 runs (111 atoms, 1 k-point): from 1.7 min (3 steps) to 9.4 min (spin-polarised, 9 steps) on 4 vCPUs (Intel Xeon), summing to 21 min.", "Its runs, timed or not, include those on the perfect crystal, and any on an element, but not those behind its hull of competing phases."]}}